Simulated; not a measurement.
{"formula": "Mn2Rh5GeB2", "space_group": "P4/mbm", "property": "relaxed structure and formation energy", "method": {"name": "r²SCAN", "program": "dft", "known_error": "On magnetic metals in our tests, it missed measured formation enthalpies by 0.08 eV per atom and volumes by 2% on average. Its competing phases and elements may have used any of our builds. Put on one zero, their energies agreed within 0.13 meV per atom in nine of ten, but about one magnetic run in fifty ended in another state."}, "notes": ["A learned potential took the relaxation's first steps, and DFT finished it. No distortion of lower symmetry was looked for, except any that an order of spins or orbitals brings, so the crystal may be unstable against one.", "The hull is built from a list of measured and predicted phases of these elements, in the same method. Most of those were relaxed by a learned potential and then loosely by DFT, which in a few left the potential's cell as it was.", "In our tests the cohesive energies of 22 transition metals missed by 0.4 eV per atom on average, and a compound carries its elements' errors in proportion.", "A label such as Rh1 counts that element's sites, in the structure's order.", "Our list of phases has no other structure of this formula, so none was compared.", "r²SCAN can give a metal moments that are too large, or that the real one lacks, and can choose the wrong order."], "caution": "Some of these results are doubtful; see the notes after them.", "values": {"formation_energy_eV_per_atom": -0.579, "energy_above_hull_meV_per_atom": 0, "cohesive_energy_eV_per_atom": 5.57, "band_gap_eV": 0.0, "states_at_fermi_level_per_eV_per_atom": 0.19, "unenhanced_sommerfeld_coefficient_mJ_per_K2_per_mol_of_atoms": 0.45, "density_g_per_cm3": 9.55, "volume_Å3_per_atom": 12.5, "magnetic_order": "antiferromagnetic", "kind_of_order_is_decided_in_this_method": true, "net_moment_μB_per_formula_unit": 0.0, "dimensions_of_bonding": 3, "is_polar": false, "nearest_neighbours_Å": {"Rh–B": 2.15, "Rh–Ge": 2.54, "Mn–B": 2.62}, "neighbours": {"Mn": "3 B (1 at 2.62 and 2 at 2.83 Å), 10 Rh (2 at 2.72, 4 at 2.78 and 4 at 2.91 Å) and 2 Mn at 2.89 Å", "Rh1": "4 B at 2.19 Å, 4 Mn at 2.72 Å and 6 Rh (4 at 2.75 and 2 at 2.89 Å)", "Rh2": "2 B at 2.15 Å (85° apart), 2 Ge at 2.54 Å, 6 Rh at 2.75 to 2.95 Å and 4 Mn (2 at 2.78 and 2 at 2.91 Å)", "Ge": "8 Rh at 2.54 Å and 2 Ge at 2.89 Å", "B": "6 Rh (4 at 2.15 and 2 at 2.19 Å) and 3 Mn (1 at 2.62 and 2 at 2.83 Å)"}, "shortest_distances_of_other_pairs_Å": {"Mn–Ge": 3.43}, "lowest_mixture_of_other_formulas": [{"formula": "Mn2Rh3Ge", "space_group": "P-3m1", "share_of_atoms": 0.6, "formation_energy_eV_per_atom": -0.575, "structure_is_by_analogy": true}, {"formula": "RhB", "space_group": "P6_3/mmc", "share_of_atoms": 0.4, "formation_energy_eV_per_atom": -0.435, "structure_is_from": "the Materials Project"}], "energy_above_that_mixture_meV_per_atom": -60}, "structure": {"cell": {"a": 9.297, "c": 2.892}, "sites": [["Mn", "4g", 0.1753, 0.6753, 0], ["Rh", "2c", 0, 0.5, 0.5], ["Rh", "8j", 0.072, 0.2127, 0.5], ["Ge", "2a", 0, 0, 0], ["B", "4g", 0.3746, 0.8746, 0]], "relaxed_in": "r²SCAN", "before_relaxation": {"source": "a calculated one from the Alexandria database", "space_group": "P4/mbm", "cell": {"a": 9.349, "c": 2.922}, "sites": [["Mn", "4g", 0.1751, 0.6751, 0], ["Rh", "2c", 0, 0.5, 0.5], ["Rh", "8j", 0.0717, 0.213, 0.5], ["Ge", "2a", 0, 0, 0], ["B", "4g", 0.3742, 0.8742, 0]]}}, "notes_on_the_results": {"notes": ["The states at the Fermi level are averaged over about 0.1 eV. Its bands overlap so little that this average may be what gives it most of them, so they and the Sommerfeld coefficient are only rough.", "The formation energy is relative to antiferromagnetic δ-Mn (lower in r²SCAN than its usual form), fcc Rh, diamond Ge and α-rhombohedral B.", "The relaxed crystal is itself among the listed phases, one from Alexandria.", "It has no gap, as the valence and conduction bands overlap, by at least 0.16 eV."]}, "run_times": {"relaxation_and_ground_state": ["The learned potential PET-OMat, first guess at the structure, which DFT may not use (20 atoms): 10 s on 4 vCPUs (Intel Xeon).", "r²SCAN single point, 5 runs (20 atoms, spin-polarised): from 20 s (40 k-points) to 27 s (128 k-points, light settings) on 4 vCPUs (AMD EPYC), summing to 2.0 min.", "r²SCAN single point, 13 runs (spin-polarised): from 9 s (20 atoms, 162 k-points, light settings) to 95 s (40 atoms, 81 k-points, light settings) on 16 vCPUs, summing to 5.5 min.", "r²SCAN relaxation, 3 runs (spin-polarised): from 18 s (20 atoms, 144 k-points, 4 steps) to 47 s (40 atoms, 72 k-points, 6 steps) on 16 vCPUs (AMD EPYC), summing to 99 s.", "r²SCAN single point with band energies, 3 runs (40 atoms, 180 k-points, spin-polarised): from 72 s (bands at 72 k-points) to 81 s (bands at 39 k-points) on 16 vCPUs (AMD EPYC), summing to 3.8 min.", "Together these used 3.1 vCPU-hours."]}}